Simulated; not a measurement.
{"formula": "CaYCuTeSe2", "space_group": "Cmcm", "property": "band gap", "method": {"name": "HSE06, without phonons or spin–orbit coupling, but for the values that name the coupling", "program": "dft", "known_error": "In our tests on 80 compounds of Cu or Ag, HSE06 missed the measured gap by 0.35 eV on average, and was usually too narrow."}, "notes": ["The change that spin–orbit coupling makes to the gap is from HSE06 made self-consistent with it.", "Coordinates of k are in the reciprocal axes of the conventional cell."], "values": {"band_gap_eV": 1.47, "gap_type": "direct", "valence_top_at": "zone-boundary point k = (0, 1, 0)", "conduction_bottom_at": "zone-boundary point k = (0, 1, 0)", "least_direct_gap_eV": 1.47, "band_gap_with_spin_orbit_eV": 1.36, "gap_type_with_spin_orbit": "indirect, but nearly direct", "least_direct_gap_with_spin_orbit_eV": 1.38}, "structure": {"cell": {"a": 4.034, "b": 13.549, "c": 11.07}, "sites": [["Ca", "4c", 0, 0.2187, 0.25], ["Y", "4a", 0, 0, 0], ["Cu", "4c", 0, 0.5242, 0.25], ["Te", "4c", 0, 0.9013, 0.25], ["Se", "8f", 0, 0.3648, 0.5766]], "relaxed_in": "r²SCAN+rVV10", "starting_structure": "a calculated one from the Open Quantum Materials Database"}, "ground_state": {"method": "r²SCAN+rVV10", "program": "dft", "energy_above_hull_meV_per_atom": 41, "band_gap_eV": 0.99, "band_gap_with_spin_orbit_eV": 0.92, "magnetic_order": "none"}, "run_times": {"this_property": ["HSE06 single point with band energies (12 atoms, 81 k-points, bands at 3 k-points): 67 s on 16 vCPUs (AMD EPYC).", "HSE06 single point (12 atoms, 81 k-points): 2.5 min on 16 vCPUs (AMD EPYC).", "HSE06 single point (12 atoms, 12 k-points): 17 s on 16 vCPUs (AMD EPYC).", "HSE06+SOC single point (12 atoms, 12 k-points): 64 s on 16 vCPUs (AMD EPYC).", "Together these used 80 vCPU-minutes."]}}